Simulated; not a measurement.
{"formula": "YFe4In", "space_group": "F-43m", "property": "Bader charges", "method": {"name": "r²SCAN, with Bader's analysis of the density", "program": "our DFT code", "known_error": "In our tests on over 100 crystals, our DFT code's and VASP's mean charges of an element differed by 0.01 e in the median, and by about 0.3 e at most, in perchlorates, where our DFT code's match a calculation with all the electrons."}, "notes": ["A Bader charge is not an oxidation state: in a salt it's usually smaller, and in an alloy it also counts how the atoms share the space.", "Our own script averages the atoms' charges, and gives any maximum of the density on a bond between two like atoms of a non-metal or metalloid to those atoms.", "Electrons between the atoms, as in an electride, count as an atom's unless the density has a maximum there.", "The remaining notes are on the crystal's structure and ground state.", "r²SCAN puts the magnetic metals Cr, Fe and Co too low in energy beside many of their compounds, so one that has been made can seem unstable, most of all where that element is among its competing phases.", "r²SCAN can give a metal moments that are too large, or that the real one lacks, and can choose the wrong order."], "structure": {"cell": {"a": 7.255}, "sites": [["Y", "4a", 0, 0, 0], ["Fe", "16e", 0.6251, 0.6251, 0.6251], ["In", "4c", 0.25, 0.25, 0.25]], "relaxed_in": "r²SCAN", "starting_structure": "a calculated one from the Alexandria database"}, "values": {"mean_charges_e": {"Y": 1.52, "Fe": -0.33, "In": -0.19}, "mean_basin_volumes_Å3": {"Y": 14.4, "Fe": 15.1, "In": 20.6}}, "ground_state": {"method": "r²SCAN", "program": "our DFT code", "energy_above_hull_meV_per_atom": 180, "magnetic_order": "ferromagnetic"}, "run_times": {"this_property": ["Our DFT code, r²SCAN single point with Bader charges (6 atoms, 1,024 k-points, spin-polarised): 61 s on 4 vCPUs (Intel Xeon)."]}}